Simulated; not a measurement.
{"formula": "Co2B", "space_group": "I4/mcm", "property": "dilute substitutional solute", "of": {"solute": "Sn"}, "method": {"name": "r²SCAN supercell, relaxed in a fixed cell and corrected for its strain", "program": "dft", "known_error": "In pure non-magnetic metals, plain r²SCAN missed 22 measured heats of solution by 0.13 eV on average and up to 0.5, 32 changes of volume by 0.6 Å³ and up to 3.8, with transition metals' the worst, and 18 bindings with a vacancy by 0.07 eV and up to 0.2, and all three heats at saturation were 0.3 to 0.7 eV too high; no compound was checked; no magnet was checked in this functional."}, "notes": ["One atom of Sn took the place of one of Co or B in a ferromagnetic supercell of 96 atoms that repeats every 9.8 Å, and the atoms were relaxed in the fixed cell. Each of two unlike sites was calculated.", "No site between the atoms was calculated. Each relaxation kept its starting symmetry, so a lower form with less would have been missed. Zero-point motion and the entropy of vibrations are left out.", "The remaining notes are on the crystal's structure and ground state.", "r²SCAN puts the magnetic metals Cr, Fe and Co too low in energy beside many of their compounds, so one that has been made can seem unstable, most of all where that element is among its competing phases.", "r²SCAN can give a metal moments that are too large, or that the real one lacks, and can choose the wrong order."], "caution": "Some of these results are doubtful; see the notes after them.", "structure": {"cell": {"a": 4.92, "c": 4.26}, "sites": [["Co", "8h", 0.1689, 0.6689, 0], ["B", "4a", 0, 0, 0.25]], "relaxed_in": "r²SCAN", "starting_structure": "a measured one from the Crystallography Open Database"}, "values": {"replaces": "Co", "heat_of_solution_from_its_element_eV": 2.6, "chemical_potential_of_the_replaced_atom_for_that_heat_from_its_element_eV": 0.0, "heat_of_solution_at_saturation_eV": 2.6, "change_of_volume_Å3_per_solute_atom": 9.1}, "ground_state": {"method": "r²SCAN", "program": "dft", "energy_above_hull_meV_per_atom": 9, "magnetic_order": "ferromagnetic"}, "notes_on_the_results": {"notes": ["Its heat of solution on Co is 2.60 eV, counted from grey Sn (space group Fd-3m). That is for the growth of the host that favours the solute most, with a chemical potential, counted from the element at 0 K, of 0.00 eV for Co, in equilibrium with solid CoB from the Materials Project. It would be 5.02 eV on B, in the growth that favours each. None of the compounds of Sn that were calculated would form first in that growth, so the heat at saturation is the same. The higher that is, the less dissolves. r²SCAN puts grey tin about 0.1 eV too low beside the metal, which raises a heat that is counted from it.", "Relaxing moves the nearest atoms: 4 B by 0.24 Å outwards on average; 3 Co by 0.07 Å outwards on average. By the cell's stress and the host's bulk modulus, each atom of Sn would swell the crystal by 9.1 Å³, or 106% of a mean atom's volume. For the fixed cell's strain, 0.06 eV has been taken off its energy there. For so large a misfit, larger cells changed the heats by up to 0.2 eV in our tests. The Sn has next to no moment. It changes the crystal's net moment by −3.91 μB."]}, "run_times": {"this_property": ["Choice of a supercell: 2 s on 16 vCPUs (Intel Xeon).", "r²SCAN single point, 4 runs (spin-polarised): from 36 s (6 atoms, 3,200 k-points) to 8.3 min (96 atoms, 200 k-points) on 16 vCPUs (AMD EPYC), summing to 11 min.", "r²SCAN single point (96 atoms, 200 k-points, spin-polarised): 8.5 min on 32 vCPUs (AMD EPYC).", "r²SCAN relaxation in a fixed cell, 4 runs (96 atoms, 16 k-points, spin-polarised): from 94 s (4 steps) to 3.2 min (6 steps) on 16 vCPUs, summing to 9.4 min.", "Together these used 9.9 vCPU-hours.", "Its runs, timed or not, include those on the perfect crystal, but not any shared ones behind its elements' energies and its competing phases."]}}